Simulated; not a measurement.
{"formula": "Sc8OS3", "space_group": "R-3m", "property": "Bader charges", "method": {"name": "r²SCAN, with Bader's analysis of the density", "program": "our DFT code", "known_error": "In our tests on over 100 crystals, our DFT code's and VASP's mean charges of an element differed by 0.01 e in the median, and by about 0.3 e at most, in perchlorates, where our DFT code's match a calculation with all the electrons."}, "notes": ["Sites are numbered by element in the order of the structure's list, and are given only where an element's atoms differ by 0.05 e or more.", "A Bader charge is not an oxidation state: in a salt it's usually smaller, and in an alloy it also counts how the atoms share the space.", "Our own script averages the atoms' charges, and gives any maximum of the density on a bond between two like atoms of a non-metal or metalloid to those atoms.", "Electrons between the atoms, as in an electride, count as an atom's unless the density has a maximum there."], "caution": "The crystal's structure or ground state is in some doubt; see the notes after the results.", "structure": {"cell": {"a": 6.979, "c": 16.581}, "sites": [["Sc", "6c", 0, 0, 0.2453], ["Sc", "18h", 0.1514, 0.8486, 0.0837], ["O", "3a", 0, 0, 0], ["S", "9e", 0.5, 0, 0]], "relaxed_in": "r²SCAN", "starting_structure": "a calculated one from the Alexandria database"}, "values": {"mean_charges_e": {"Sc": 0.92, "O": -1.57, "S": -1.92}, "charges_of_unlike_sites_e": {"Sc1": 0.59, "Sc2": 1.03}, "mean_basin_volumes_Å3": {"Sc": 17.9, "O": 13.3, "S": 25.6}}, "ground_state": {"method": "r²SCAN", "program": "our DFT code", "energy_above_hull_meV_per_atom": 95, "magnetic_order": "ferromagnetic", "kind_of_order_is_decided_in_this_method": false}, "notes_on_the_results": {"notes": ["The remaining notes are on the crystal's structure and ground state.", "The magnetic order is undecided, since a rougher run with opposed spins, which are slight within the atomic spheres, ended near or below parallel spins and wasn't followed up. DFT often gives a metal weak moments that the real one lacks, so this one's may not be real."]}, "run_times": {"this_property": ["Our DFT code, r²SCAN single point with Bader charges (12 atoms, 432 k-points, spin-polarised): 73 s on 16 vCPUs (AMD EPYC)."]}}